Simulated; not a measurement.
{"fragment": "cyclo[CH(CH3)CH2N(CH3)2SiHO]", "formula": "SiC5H13NO", "face": "Ni(111)", "about": "Part of a network of reactions for the thermal atomic layer deposition of Ni on itself. The slab was cut from the crystal at rev-vdW-DF2's lattice (a = 3.497 Å), and is 6.1 Å thick, with its lowest 50% of atoms held. It's a magnet in rev-vdW-DF2, with up to 0.7 μB on an atom, and the learned potentials that proposed its structures take no spin. In rev-vdW-DF2's tests of this slab with Cl, CO and an adatom, a finer k-mesh than the energies' moved an energy of adsorption by up to 0.01 eV (0.8%), a wider cell (where the site was the same) by 0.007 eV (0.4%), and more held layers by 0.01 eV (0.6%), where the percentages are of those energies' mean size. r²SCAN+rVV10 makes the clean slab a stronger magnet than rev-vdW-DF2 does (0.81 μB an atom against 0.65), and can stand apart on it: counted from CH₄ and H₂, it puts a C atom 0.48 eV higher, against at most 0.13 on the pure metals without spin.", "method": "Plane-wave PAW DFT. rev-vdW-DF2 made the structures and vibrations, from starts that learned potentials proposed, and r²SCAN+rVV10, optB88-vdW and RPBE are single points on those structures. optB88-vdW is close kin to rev-vdW-DF2, so their agreement shows little, and RPBE has no dispersion, so it binds large fragments too weakly. A star marks what is adsorbed. Each fragment is alone in its cell on a clean face, where a film that grows is crowded and rough. Energies are electronic, with no zero-point energy unless they say so. The slab is Ni64, with its lowest 32 atoms held, in a cell of 0.85 nm² by 25 Å, with a dipole correction. Its k-mesh is 2×2 shifted for structures and 3×3 shifted for energies, which are extrapolated from a Gaussian smearing of 0.2 eV. Each energy had a search for lower electronic states. rev-vdW-DF2's also tested for a magnet, and the other methods have spin only where it found one. Free molecules and solids were relaxed in rev-vdW-DF2 too, in cells and meshes of their own, and each method has one cutoff for them and the slab. Atoms count as bonded within 1.22 times the sum of their covalent radii plus 0.1 Å, and hollows of different stacking aren't told apart. Wavenumbers are with the slab held still, so by the reduced mass the stretch of a bond to one of its atoms is too low, by up to about half where that atom is much the lighter.", "search": "The learned potential PET-MAD relaxed 112 starts, which were made by docking it at random sites. It then tried 96 changes to the lowest. Another learned potential relaxed 144 more starts. DFT relaxed 5 of the proposed structures.", "known_errors": ["Against 9 binding energies of H, O and small molecules on Ru, Rh and Ir, derived from measurements, the mean absolute error was 0.33 eV (29% of the mean size) in rev-vdW-DF2, 0.49 (43%) in r²SCAN+rVV10, 0.33 (29%) in optB88-vdW and 0.29 (25%) in RPBE. In rev-vdW-DF2, all of them were too strong. RPBE's error is mostly that of NH₃ and two alkanes, which it binds too weakly or not at all. In rev-vdW-DF2, 7 differences between them of over 0.2 eV (0.61 on average) were 25% off, and 100% had the right sign. So rev-vdW-DF2 missed our pass mark (0.2 eV and 25%, with differences under 50% off and 85% right in sign). Trends between faces are barely tested. No measured case had a halogen, a precursor or a large ligand, or was on Mo or a compound.", "A random 75 early fragments were searched again, about three times as hard and from another seed. In rev-vdW-DF2 that found a state over 0.1 eV lower (3% of a mean formation energy) in 6 of them, by at most 0.8 eV. The larger ones among them had had about 50 to 65 starts on PET-MAD, where later ones have 112."], "first_starts_that_became_something_else_on_PET-MAD": {"cyclo[CH(CH3)CH2N(CH3)2SiO]* + H*": 28}, "formation_energy_eV": {"reaction": "5 CH4(g) + NH3(g) + SiH4(g) + H2O(g) → cyclo[CH(CH3)CH2N(CH3)2SiHO]* + 8 H2(g)", "rev-vdW-DF2": 1.4, "r²SCAN+rVV10": 1.85, "optB88-vdW": 1.38, "RPBE": 4.13, "range": "2.75 eV, 126% of their mean size (0.47 eV without RPBE)", "signs": "agree"}, "in_rev-vdW-DF2": {"bonded": "Si to 3 Ni; H to 1 Ni", "bonds_to_the_slab_Å": {"Si19–Ni(s)": [2.19, 2.21, 2.37], "H20–Ni(s)": [1.56]}, "own_bonds_Å": {"C1–C5": 1.52, "C5–C7": 1.53, "C7–N10": 1.48, "N10–C11": 1.48, "N10–C15": 1.49, "N10–Si19": 2.07, "Si19–H20": 1.79, "C5–O21": 1.42, "Si19–O21": 1.68}, "bader_charge_e": 0.56, "bader_charges_e": {"C1": 0.03, "C5": 0.52, "C7": 0.28, "N10": -1.11, "C11": 0.27, "C15": 0.27, "Si19": 1.74, "O21": -1.32}, "work_function_eV": {"clean": 5.33, "with_it": 2.99}, "d_band_centre_of_the_bonded_atoms_when_clean_eV": -1.46, "moment_of_the_cell_μB": {"clean": 41.45, "with_it": 40.04}, "largest_move_of_a_slab_atom_Å": 0.15, "wavenumbers_cm-1": "43 46 59 79 109 136 152 194 235 244 255 276 297 312 350 406 453 461 470 485 560 680 723 812 867 919 937 985 1000 1065 1068 1081 1120 1162 1169 1228 1251 1299 1319 1352 1359 1381 1407 1415 1423 1430 1441 1442 1448 1449 1622 2881 2883 2923 2930 2942 2958 2984 3000 3010 3027 3029 3040", "poses_and_their_eV_above_it_on_the_structures_mesh": [["Si to 3 Ni; H to 1 Ni", 0.0], ["Si to 3 Ni; H to 1 Ni", 0.07]], "structure_Å": "C1 0.00 0.00 4.93; H2 0.93 -0.24 4.40; H3 0.13 -0.24 6.00; H4 -0.18 1.08 4.84; C5 -1.16 -0.77 4.33; H6 -2.10 -0.49 4.85; C7 -0.96 -2.29 4.42; H8 -1.23 -2.70 5.40; H9 0.10 -2.53 4.22; N10 -1.75 -2.93 3.34; C11 -1.33 -4.33 3.14; H12 -1.51 -4.91 4.06; H13 -1.90 -4.77 2.31; H14 -0.26 -4.36 2.88; C15 -3.21 -2.89 3.64; H16 -3.75 -3.35 2.79; H17 -3.41 -3.45 4.57; H18 -3.55 -1.86 3.74; Si19 -1.42 -1.62 1.76; H20 0.24 -2.28 1.65; O21 -1.30 -0.44 2.96; Ni(s) -0.07 -2.23 0.12; Ni(s) -1.38 -0.04 -0.01; Ni(s) -2.66 -2.21 0.05"}, "run_times": ["a search for a fragment's poses with the learned potential PET-MAD (85 atoms): 678 s on 16 vCPUs (AMD EPYC).", "relaxations with a learned potential, and not DFT (85 atoms): 36 s on one shared H100.", "rev-vdW-DF2 relaxation of a slab, 6 runs (64 to 85 atoms): 78 to 710 s each on 16 vCPUs (AMD EPYC, Intel Xeon).", "rev-vdW-DF2 single point on a slab, with a search for lower electronic states, 3 runs (64 to 85 atoms): 123 to 720 s each on 16 vCPUs (AMD EPYC, Intel Xeon).", "r²SCAN+rVV10 single point on a slab, with a search for lower electronic states, 2 runs (64 to 85 atoms): 819 to 859 s each on 16 vCPUs (AMD EPYC, Intel Xeon).", "optB88-vdW single point on a slab, with a search for lower electronic states, 2 runs (64 to 85 atoms): 440 to 463 s each on 16 vCPUs (Intel Xeon).", "RPBE single point on a slab, with a search for lower electronic states, 2 runs (64 to 85 atoms): 187 to 215 s each on 16 vCPUs (AMD EPYC, Intel Xeon).", "rev-vdW-DF2 force constants of an adsorbate by finite differences in the DFT code, 4 runs (85 atoms): 571 to 1,543 s each on 16 vCPUs (AMD EPYC, Intel Xeon)."]}